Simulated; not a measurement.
{"formula": "Tm2Te3", "space_group": "Fddd", "property": "refractive index and optical absorption", "method": {"name": "r²SCAN+rVV10 by independent particles, moved to HSE06's gap, without excitons, local fields, phonons or spin–orbit coupling", "program": "our DFT code", "known_error": "We have no test with 4f electrons held in the core, and in our tests on 54 other crystals with direct gaps over 1.2 eV, it missed the refractive index measured below the gap by 3% on average."}, "notes": ["If p, d or f levels of Te form a band edge, spin–orbit coupling mixes them, which can brighten a weak or forbidden transition, though not one that parity forbids, and can shrink the spread between polarisations. The 4f electrons of Tm are held in the core, so every transition from or to them is missing, and the real crystal can absorb light below these onsets.", "The onsets share the error of HSE06's gap. In our tests on six semiconductors with 4f electrons in the core, HSE06's gap was narrower than the measured one, mostly an edge of absorption, by 0.35 eV on average and by up to 0.6.", "The remaining notes are on the crystal's structure and ground state.", "Tm is calculated as trivalent, with its 4f electrons held in the core, so their moment and levels are left out. Its PAW file is pslibrary's, regenerated with an added f projector that was set by agreement with VASP.", "Tm's empty 4f level may really lie below the conduction band, and narrow the gap.", "Without spin–orbit coupling, a narrow gap in r²SCAN+rVV10 of a compound of Sb, Te, Hg or Tl can be too wide as well as too narrow.", "With spin–orbit coupling a gap in r²SCAN+rVV10 is usually too narrow, so it needn't be nearer the real one than the gap without.", "The ground state's values with spin–orbit coupling are our DFT code's without it, plus the changes that VASP finds in r²SCAN, since our DFT code can't add it with our PAW files that hold 4f electrons in the core."], "caution": "Some of these results are doubtful; see the notes after them.", "values": {"refractive_index_at_long_wavelengths": 2.91, "electronic_permittivity": 8.47, "refractive_index_at_589_nm": 3.58, "refractive_index_at_589_nm_by_polarisation": {"along a": 3.62, "along b": 3.55, "along c": 3.57}, "birefringence_at_long_wavelengths": 0.009, "birefringence_at_589_nm": 0.072, "abbe_number": null, "onset_of_direct_absorption_at_1_per_μm_eV": 2.08, "onset_above_band_gap_eV": 0.99, "onset_of_direct_absorption_at_10_per_μm_eV": 2.38, "direct_absorption_at_589_nm_per_μm": 1.1, "efficiency_of_an_ideal_solar_cell_0.5_μm_thick_by_direct_absorption_percent": 10.6}, "structure": {"origin_choice": 2, "cell": {"a": 8.553, "b": 12.073, "c": 25.591}, "sites": [["Tm", "16g", 0.125, 0.125, 0.0422], ["Tm", "16g", 0.125, 0.125, 0.3753], ["Te", "16e", 0.378, 0.125, 0.125], ["Te", "32h", 0.1245, 0.3756, 0.2082]], "relaxed_in": "r²SCAN+rVV10", "starting_structure": "a calculated one from the Materials Project"}, "ground_state": {"method": "r²SCAN+rVV10", "program": "our DFT code", "energy_above_hull_meV_per_atom": 0, "magnetic_order_without_4f_moments": "none"}, "notes_on_the_results": {"notes": ["Every transition is moved up by 0.28 eV, which makes the least direct gap 1.09 eV, as in HSE06. That is also its band gap.", "The transition across r²SCAN+rVV10's least direct gap, at Γ, is forbidden or nearly so: its Kane energy 2|p|²/m is under 0.01 eV. The first transition at that point whose mean Kane energy is 1 eV or more lies 1.18 eV higher.", "Direct absorption that is under 1 per μm, but can still matter in a thick piece, begins at the least direct gap of 1.09 eV.", "Some polarisation reaches 1 per μm at 1.87 eV, and at 2.25 eV all of them do, a spread of 0.38 eV. By axis, it is first reached at 1.87 eV along a, 2.25 eV along b and 2.23 eV along c.", "Up to 8 eV, the mean ε₂, smoothed by 0.1 eV, has peaks of 13 at 2.8 eV and 9.5 at 5.9 eV.", "Light of 589 nm lies above the direct gap, so the index there is the real part of a complex one, which we haven't tested and which can change fast with the wavelength. The mean index rises by 0.9741 from 656 to 486 nm, for an Abbe number of 2.7, which doesn't count, since the crystal absorbs at or near those wavelengths.", "Sunlight (AM1.5G) offers 44.3 mA/cm² above the band gap of 1.09 eV, of which a film 500 nm thick on a mirror, with no reflection at its front, absorbs 14.9. With only the radiative loss of a perfect absorber with that gap, a film's efficiency would be 10.6%.", "Spin–orbit coupling, which is left out, narrows the least direct gap by an estimated 0.33 eV, and may move the onsets by as much. The absorption at 589 nm could then be much stronger. A solar cell's efficiency could be far from this one.", "The remaining notes are on the crystal's structure and ground state.", "Learned potentials relaxed some other structures of this formula and put them higher, and DFT didn't calculate them, so one may still be lower.", "The ground state's band edges weren't searched for again with spin–orbit coupling, so its gap with that may be too wide."]}, "run_times": {"this_property": ["Our DFT code, HSE06 single point with band energies (20 atoms, 32 k-points, bands at 1 k-point): 3.6 min on 32 vCPUs (AMD EPYC).", "Our DFT code, r²SCAN+rVV10 single point with independent-particle optics (20 atoms, 48 k-points, 154 empty bands, k·p interpolation between the k-points): 15 min on 16 vCPUs (Intel Xeon).", "Our DFT code, r²SCAN+rVV10 single point with independent-particle optics (20 atoms, 48 k-points, 1 k-point for the optics, 73 empty bands): 71 s on 4 vCPUs (Intel Xeon 6975P-C).", "Together these used 5.9 vCPU-hours."]}}